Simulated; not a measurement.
{"property": "adsorption energy", "adsorbate": "O", "adsorbate_name": "oxygen atom", "adsorbate_formula": "O", "surface": "Pt(111), with a quarter layer of O in fcc hollows (2×2)", "series": ["Adsorption of single atoms on Pt(111), with a quarter layer of O in fcc hollows (2×2), changing the element", "Adsorption of OHx on Pt(111), with a quarter layer of O in fcc hollows (2×2), changing the number of H", "Adsorption of O on metals with adsorbed O, changing the metal, with its usual cover of O"], "definition": "The energy of the slab with one adsorbate, less those of the relaxed clean slab and the free adsorbate, so that a negative one means binding. It has no zero-point, thermal or spin–orbit term.", "method": "Plane-wave PAW DFT, with a dipole correction and Gaussian smearing of 0.2 eV, extrapolated to none. r²SCAN+rVV10 relaxed the slabs at a cutoff of 570 eV with a shifted 2×2 mesh, and their energies are single points with a Γ-centred 3×3 mesh. rev-vdW-DF2, vdW-DF2 and RPBE each relaxed the lowest structure and its references again, with no search of its own (so a looser form may be lower in it) and with the slab scaled to its own lattice, at 510 eV (570 for vdW-DF2). The free adsorbate is in a box, at Γ with 0.01 eV of smearing. The DFT code's cutoffs are the middle of a smooth edge, and its single points have its search for lower electronic states. The slab's runs have no spin, and that with the adsorbate was tested for a magnetic state.", "slab": "The slab was cut from the bulk crystal, with 4 atomic layers. The lowest 2 are held at the bulk's places. Its cell has 64 Pt and 4 O, and one adsorbate on one side, which is 0.94 per nm².", "search": "The learned potential PET-MAD with D3 and another learned potential proposed poses from 128 starts and 8 further moves. DFT took a few steps in 9 trials, and went on to relax 1. The search didn't look for reactions with the surface or for sites beneath it, which may lie lower. Starts were put in contact, so a barrier may lie between the gas and a structure here.", "known_errors": "This sort of face wasn't checked against measurements. On others r²SCAN+rVV10 mostly bound small adsorbates too strongly, with mean errors of 23% for atoms, radicals and CO on bare metals, 31% for other molecules there and 41% on bare conducting compounds. Against the RPA on its own structures, on Cu, Ru, Mo and TiN, r²SCAN+rVV10 bound molecules more strongly by 0.42 eV on average (44%, in 38 cases), and atoms and radicals by 0.45 eV (12%, in 17). rev-vdW-DF2 did so by 21% and 13%. In 70 random cases, two searches that were at least as thorough as this one differed by over 0.05 eV in five (by up to 1.2 eV, or about 50%), and in a sixth only one of them found a minimum with the molecule whole. So a lower structure is missed in a few per cent or more. In 25 cases, 1.3 to 2 times the area moved the energy by 0.02 eV on average (1%), and 0.19 at most. On ten metallic faces two more held layers moved CO's and O's energies by 0.06 eV on average (2%), and by 0.13 at most.", "adsorption_energy_eV": {"r²SCAN+rVV10": -3.63, "rev-vdW-DF2": -3.84, "vdW-DF2": -3.57, "RPBE": -3.24}, "agreement": "The 4 functionals agree on the sign. They span 0.60 eV, or 17% of r²SCAN+rVV10's value.", "the_same_from_half_of_O2_eV": {"r²SCAN+rVV10": -0.79, "rev-vdW-DF2": -0.76, "vdW-DF2": -0.87, "RPBE": -0.34}, "in_r²SCAN+rVV10": {"geometry": {"about": "A bond here is a distance within 0.4 Å of the sum of two covalent radii, or 0.3 Å with H.", "binding": "It is bonded to 3 Pt of the surface, in a hollow with no atom of the next layer beneath it.", "bonds_to_the_surface": {"adsorbate O to surface Pt": {"ang": [2.0], "bond_index_ICOBI": [0.44]}, "adsorbate O to surface Pt (which had 1 O among its neighbours)": {"ang": [2.03, 2.03], "bond_index_ICOBI": [0.38, 0.39]}}, "height_of_its_lowest_O_over_the_outermost_O_ang": -0.04, "largest_move_in_the_slab_but_for_H_ang": {"Pt": 0.19}, "shortest_distance_to_its_periodic_images_ang": 11.1}, "parts_of_the_energy_eV": {"straining_the_slab": 0.38, "joining_the_two_in_those_shapes": -4.01}, "rVV10's_term_within_the_whole_eV": -0.15, "bader_charges_e": {"net_on_the_adsorbate's_atoms": -0.74, "at_its_closest_bonds_before_and_after": {"surface Pt": [-0.06, 0.23], "surface Pt (which had 1 O among its neighbours)": [0.24, 0.49]}}, "work_function_clean_and_covered_eV": [5.89, 5.96], "d_band_centre_of_the_clean_site_from_the_fermi_level_eV": {"Pt": -2.42}, "moments_muB": {"free_adsorbate": 2.0, "clean_slab": 0.0, "slab_with_the_adsorbate": 0.0, "of_which_on_the_adsorbate_by_hirshfeld": 0.0}, "vibrations": {"about": "Harmonic and unscaled. The slab is fixed. Modes against the surface are rough, and those under 100 cm⁻¹ aren't listed.", "adsorbed_per_cm": [444, 443, 411], "change_of_zero_point_energy_on_adsorption_eV": 0.08}, "structure": {"about": "In Å, from the slab's nearest atom, with z along the outward normal.", "cell_ang": [[11.102, 0.0, 0.0], [-5.551, 9.615, 0.0], [0.0, 0.0, 25.0]], "adsorbate": ["O 0.01 1.61 1.18"], "nearest_atoms_of_the_slab": ["Pt 0.00 0.00 0.00", "Pt 1.46 2.60 0.16", "Pt -1.45 2.61 0.17", "O 2.88 1.64 1.23", "O -2.88 1.65 1.23", "Pt 2.79 0.00 0.07", "Pt -2.79 0.00 0.07", "Pt 0.00 4.85 0.05", "Pt -0.01 3.28 -2.14", "Pt 1.37 0.89 -2.25", "Pt -1.40 0.89 -2.25"]}}, "as_the_other_functionals_relaxed_it": {"rev-vdW-DF2": {"lattice_longer_by_percent": 0.7, "bond_from_its_O_to_Pt_ang": 2.02}, "vdW-DF2": {"lattice_longer_by_percent": 4.9, "bond_from_its_O_to_Pt_ang": 2.06}, "RPBE": {"lattice_longer_by_percent": 1.7, "bond_from_its_O_to_Pt_ang": 2.03}}, "orbital_levels_from_the_vacuum_eV": {"about": "An empty level within 1.2 eV of the vacuum is left out.", "r²SCAN+rVV10": {"free_adsorbate": {"highest_filled": -7.89, "lowest_empty": -5.43}}}, "runs_below": "They are those on the slab with its adsorbate, and any that ran out of memory. The references' had like inputs, and are left out with their warnings. The first steps were stopped after six on purpose, which the DFT code can call a failure.", "run_times": ["relaxations with a learned potential, and not DFT (69 atoms): 8 s on one shared H100.", "search for poses with the learned potential PET-MAD-S 1.6.0 and D3 (69 atoms): 622 s on 16 vCPUs (AMD EPYC).", "r²SCAN+rVV10 first steps from several poses in the DFT code, 3 runs (69 atoms): 248 to 779 s each on 8 vCPUs (AMD EPYC).", "r²SCAN+rVV10 forces at displaced structures, for vibrations, in the DFT code (69 atoms): 597 s on 8 vCPUs (AMD EPYC).", "r²SCAN+rVV10 single point (69 atoms): 1,186 s on 16 vCPUs (AMD EPYC).", "rev-vdW-DF2 relaxation (69 atoms): 132 s on 8 vCPUs (AMD EPYC).", "rev-vdW-DF2 single point (69 atoms): 139 s on 8 vCPUs (AMD EPYC).", "vdW-DF2 relaxation (69 atoms): 329 s on 8 vCPUs (AMD EPYC).", "vdW-DF2 single point (69 atoms): 190 s on 8 vCPUs (AMD EPYC).", "RPBE relaxation (69 atoms): 123 s on 8 vCPUs (AMD EPYC).", "RPBE single point (69 atoms): 104 s on 8 vCPUs (AMD EPYC)."]}